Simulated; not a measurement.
{"title": "The residual resistivity of ZrN (rock salt) with Mo on sites of Zr, 12.0 for each 100 of all its sites, which is 24% of its Zr sites", "composition, at.%": {"Zr": 38.0, "N": 50.0, "Mo": 12.0}, "the perfect crystal": "ZrN (rock salt), Fm-3m (225)", "series": ["The residual resistivity of ZrN (rock salt) with Mo on sites of Zr", "The residual resistivity of ZrN (rock salt) with defects, about 12 for each 100 of all the crystal's sites", "The residual resistivity of nitrides with Mo on sites of the other element, about 12 for each 100 of all the crystal's sites"], "method": "The Kubo–Greenwood formula, summed by our own script on the levels and velocities of plane-wave PAW DFT in VASP 6.6.1, in r²SCAN, PBEsol and LDA, all on structures that PBEsol relaxed at 520 eV on 2×2×2 k-points. Each method has one self-consistent run on each cell, on 8 other inequivalent k-points, at 400 eV, with a Gaussian smearing of 0.1 eV and the PBE PAW datasets N, Zr_sv and Mo. The runs have no spin, and no moments were tried. A periodic cell conducts perfectly by itself, so each one's conductivity, as a mean over directions, was summed with an added scattering rate η of 0.1 to 0.5 eV (a Lorentzian's half width), and fitted to 1/(ρ + aη) + cη. The result is the cells' mean ρ, and the extrapolation is our own. The atoms are at rest, so it leaves out phonons, as well as grain boundaries, surfaces, spin–orbit coupling and localisation beyond the cell.", "structures found by": "Three supercells of different shapes each had 104 Zr and 104 N sites. In each, 25 random Zr atoms were replaced by Mo. Each cell was shaken and relaxed on the learned potential PET-MAD, and PBEsol then relaxed its atoms and its cell. The disorder is frozen in, and wasn't annealed. We didn't calculate whether the crystal would hold so much, or would hold it in this form, so a real film may instead have other defects, clusters or a second phase.", "our tests": "We compared about 680 of our results with about 3 defects for each 100 sites, in PBEsol, with the dilute limit by another method and program, which they needn't match exactly. In hosts with ample carriers, about 530 defects with no spin gave a median of 0.99 times that limit, with four fifths between 0.78 and 1.22 times, and all between 0.3 and 2.5. Another 70 weak scatterers, whose limit is under 5 µΩ·cm, gave 0.8 to 2.3 times, and 34 that were run with spin 0.2 to 1.9. In semimetals and other hosts with few carriers, 46 gave 0.1 to 3.3 times. That leaves out the cases that we call unresolved and ten whose guests lay in another place, and no larger amount was compared. The functionals share these errors, so their spread is no bound on them.", "lab check": "This method narrowly passed its lab check on crystals. r²SCAN (or PBEsol, for three with moments) was off by a factor of 1.32 on average, where our limit for passing is 1.35, against the measured residual resistivities of 21 crystals with 2 to 26% of vacancies or solutes. It gave 0.6 to 1.3 times the measured value, but 3.5 times for one nitride whose perfect crystal is unstable. It put in the right order all ten pairs that differ only in amount, and whose measured values differ by over 20%. None had interstitials or exchanged atoms, and none was of NiAl, TiN, Ru, Mo, Rh or Ir.", "results": {"r²SCAN": {"the residual resistivity, in µΩ·cm": 256, "the same from each cell alone, µΩ·cm": [238, 249, 281], "the same from η of 0.2 to 0.6 eV, µΩ·cm": 242, "the same for the perfect crystal, which should give zero, µΩ·cm": 0.1, "states at the Fermi level, per eV and atom": 0.24, "the perfect crystal's states there": 0.31}, "PBEsol": {"the residual resistivity, in µΩ·cm": 201, "the same from each cell alone, µΩ·cm": [195, 198, 209], "the same from η of 0.2 to 0.6 eV, µΩ·cm": 192, "the same for the perfect crystal, which should give zero, µΩ·cm": 0.1, "states at the Fermi level, per eV and atom": 0.27, "the perfect crystal's states there": 0.32}, "LDA": {"the residual resistivity, in µΩ·cm": 197, "the same from each cell alone, µΩ·cm": [192, 195, 203], "the same from η of 0.2 to 0.6 eV, µΩ·cm": 189, "the same for the perfect crystal, which should give zero, µΩ·cm": 0.1, "states at the Fermi level, per eV and atom": 0.27, "the perfect crystal's states there": 0.32}}, "the methods' range, as % of their mean": 27, "the resistivity over the number of defects for each 100 of all the sites, µΩ·cm": {"r²SCAN": 21, "PBEsol": 17, "LDA": 16}, "each element's rough share of the states at the Fermi level within the atoms' spheres, in r²SCAN, %": {"Zr": 44, "N": 15, "Mo": 41}, "the relaxed cells, in PBEsol": {"density, g/cm³": 7.78, "the perfect crystal's density, g/cm³": 7.4, "swelling over the perfect crystal with as many sites, % by volume (unsure by 0.5 points or more)": -3.9, "the largest principal strain of any cell against the perfect crystal, at equal volumes, % (unsure by up to 2 points)": 0.4, "rms move of the atoms from their sites, Å": 0.1, "shortest and typical distance from an atom of the first element to the nearest of the second, Å": {"Mo–Mo": [2.74, 2.99], "Mo–Zr": [2.87, 2.96], "Mo–N": [2.09, 2.17], "Zr–Zr": [3.01, 3.11], "Zr–N": [2.13, 2.2], "N–N": [2.89, 3.08]}}, "the first cell": {"vectors, Å": [[6.736, -8.999, 6.753], [-11.244, -6.75, 0.016], [4.499, -6.724, -11.23]], "atoms, Å": [["N", -2.43, -18.16, -4.57], ["N", -2.26, -8.96, -8.96], ["N", 6.67, -15.75, -2.27], ["N", 8.91, -13.49, -2.21], ["N", -0.04, -17.99, -2.23], ["N", 2.31, -11.27, -6.69], ["N", 4.46, -9.0, -6.75], ["N", -4.53, -13.47, -6.73], ["N", -0.05, -15.74, -4.47], ["N", 2.17, -13.48, -4.33], ["N", 4.53, -11.24, -4.5], ["N", -4.55, -15.65, -4.5], ["N", 2.25, -15.77, -2.26], ["N", 4.4, -13.47, -2.3], ["N", 6.73, -11.31, -2.24], ["N", -2.24, -15.77, -2.28], ["N", -4.47, -8.85, -6.72], ["N", 4.41, -15.66, 0.06], ["N", 6.82, -13.5, 0.11], ["N", -2.24, -18.01, 0.0], ["N", -2.22, -11.19, -6.67], ["N", -0.06, -8.93, -6.75], ["N", 2.19, -6.83, -6.75], ["N", -6.8, -11.25, -6.71], ["N", -2.25, -13.64, -4.5], ["N", 0.01, -11.21, -4.55], ["N", 2.23, -8.97, -4.51], ["N", 4.57, -6.72, -4.47], ["N", -4.47, -11.2, -4.52], ["N", -0.04, -13.48, -2.28], ["N", 2.26, -11.32, -2.23], ["N", 4.49, -8.99, -2.27], ["N", -4.49, -13.48, -2.24], ["N", -0.02, -15.75, 0.05], ["N", 2.4, -13.48, 0.02], ["N", 4.48, -11.2, 0.0], ["N", -4.47, -15.75, 0.0], ["N", -4.49, -6.74, -4.59], ["N", 4.52, -13.5, 2.15], ["N", 6.77, -11.26, 2.2], ["N", -2.21, -15.75, 2.3], ["N", -2.24, -9.0, -4.49], ["N", 0.01, -6.75, -4.51], ["N", 2.26, -4.46, -4.43], ["N", -6.73, -8.98, -4.56], ["N", -2.27, -11.22, -2.19], ["N", -0.01, -9.0, -2.29], ["N", 2.25, -6.7, -2.23], ["N", -6.75, -11.21, -2.18], ["N", -2.16, -13.51, -0.01], ["N", 0.02, -11.32, 0.03], ["N", 2.28, -8.99, 0.0], ["N", 4.49, -6.8, 0.01], ["N", -4.43, -11.21, 0.02], ["N", 0.05, -13.52, 2.14], ["N", 2.28, -11.25, 2.32], ["N", 4.49, -8.99, 2.31], ["N", -4.49, -13.49, 2.28], ["N", -6.72, -6.74, -2.13], ["N", 2.24, -13.41, 4.48], ["N", 4.41, -11.26, 4.51], ["N", -4.49, -15.75, 4.54], ["N", -4.47, -8.97, -2.25], ["N", -2.28, -6.73, -2.17], ["N", 0.04, -4.5, -2.22], ["N", -8.99, -8.99, -2.08], ["N", -2.3, -8.99, 0.0], ["N", 0.0, -6.7, 0.02], ["N", 2.42, -4.48, 0.06], ["N", -6.88, -9.02, -0.11], ["N", -2.25, -11.25, 2.25], ["N", 0.01, -9.0, 2.31], ["N", 2.26, -6.67, 2.33], ["N", -6.85, -11.21, 2.32], ["N", -2.29, -13.53, 4.53], ["N", 0.0, -11.21, 4.52], ["N", 2.27, -8.89, 4.54], ["N", 4.51, -6.68, 4.54], ["N", 0.05, -17.98, -6.74], ["N", -6.76, -4.5, -0.06], ["N", 6.76, -18.06, -4.45], ["N", 8.95, -15.74, -4.49], ["N", 0.09, -20.25, -4.46], ["N", -4.5, -6.74, 0.0], ["N", -2.25, -4.48, -0.01], ["N", -0.05, -2.24, -0.04], ["N", -8.98, -6.84, 0.05], ["N", -4.55, -8.99, 2.26], ["N", -2.26, -6.73, 2.27], ["N", -0.08, -4.49, 2.27], ["N", -4.53, -15.7, -8.88], ["N", 2.23, -15.72, -6.69], ["N", 4.57, -13.45, -6.75], ["N", 6.83, -11.22, -6.73], ["N", -2.26, -15.67, -6.77], ["N", 2.24, -17.98, -4.46], ["N", 4.52, -15.7, -4.44], ["N", 6.69, -13.51, -4.31], ["N", -2.27, -13.52, -8.88], ["N", -0.02, -11.22, -9.06], ["N", 2.23, -8.95, -8.99], ["N", 4.47, -6.75, -8.98], ["N", -4.51, -11.25, -9.02], ["N", 0.01, -13.43, -6.72], ["Zr", 6.82, -13.39, -6.47], ["Zr", 2.3, -20.26, -4.52], ["Zr", 4.57, -17.95, -4.52], ["Zr", -0.07, -13.46, -8.97], ["Zr", 2.19, -11.2, -8.89], ["Zr", 4.53, -8.99, -8.97], ["Zr", -0.09, -15.78, -6.7], ["Zr", 2.3, -13.49, -6.67], ["Zr", 4.57, -11.24, -6.71], ["Zr", -0.1, -18.02, -4.5], ["Zr", 2.27, -15.67, -4.47], ["Zr", -0.02, -20.26, -2.24], ["Zr", 2.25, -18.04, -2.19], ["Zr", 4.47, -15.6, -2.2], ["Zr", -4.46, -13.45, -8.97], ["Zr", -2.24, -11.28, -8.96], ["Zr", -0.03, -9.01, -8.91], ["Zr", 2.14, -6.68, -9.06], ["Zr", -4.4, -15.81, -6.66], ["Zr", -2.27, -13.37, -6.68], ["Zr", 4.44, -6.75, -6.7], ["Zr", -0.08, -13.42, -4.51], ["Zr", 2.27, -11.29, -4.49], ["Zr", 4.41, -8.93, -4.55], ["Zr", -2.33, -18.06, -2.32], ["Zr", 0.03, -15.69, -2.2], ["Zr", 4.54, -11.33, -2.28], ["Zr", 0.05, -18.03, 0.02], ["Zr", 6.71, -11.32, -0.02], ["Zr", -2.31, -9.02, -6.67], ["Zr", -0.06, -6.67, -6.72], ["Zr", 2.25, -4.53, -6.67], ["Zr", -4.43, -13.38, -4.51], ["Zr", 0.02, -9.0, -4.57], ["Zr", -4.48, -15.77, -2.31], ["Zr", -2.26, -13.46, -2.3], ["Zr", -0.01, -11.25, -2.24], ["Zr", 2.22, -8.96, -2.23], ["Zr", 4.48, -6.72, -2.25], ["Zr", -2.25, -15.74, 0.04], ["Zr", 2.24, -11.25, -0.01], ["Zr", 4.52, -9.0, 0.02], ["Zr", -2.25, -17.96, 2.34], ["Zr", 0.02, -15.73, 2.3], ["Zr", 2.28, -13.55, 2.29], ["Zr", 4.53, -11.26, 2.3], ["Zr", -6.75, -11.23, -4.45], ["Zr", -4.48, -8.98, -4.48], ["Zr", 0.01, -4.51, -4.43], ["Zr", -4.54, -11.18, -2.2], ["Zr", -2.23, -8.98, -2.28], ["Zr", 0.0, -6.76, -2.27], ["Zr", 2.29, -4.4, -2.19], ["Zr", -4.54, -13.44, 0.03], ["Zr", -2.21, -11.25, 0.02], ["Zr", 0.01, -8.99, 0.03], ["Zr", 2.26, -6.72, 0.03], ["Zr", -4.48, -15.76, 2.32], ["Zr", -2.2, -13.52, 2.31], ["Zr", 0.05, -11.3, 2.32], ["Zr", 2.23, -8.99, 2.23], ["Zr", 4.47, -6.66, 2.24], ["Zr", -2.15, -15.81, 4.58], ["Zr", 4.47, -9.02, 4.56], ["Zr", -4.55, -6.76, -2.25], ["Zr", -2.19, -4.5, -2.28], ["Zr", -4.63, -8.97, -0.03], ["Zr", -2.23, -6.75, 0.0], ["Zr", 0.09, -4.43, 0.03], ["Zr", -4.55, -11.23, 2.24], ["Zr", -2.23, -8.99, 2.27], ["Zr", 0.05, -6.72, 2.28], ["Zr", -4.56, -13.47, 4.55], ["Zr", -2.21, -11.28, 4.51], ["Zr", 0.08, -8.95, 4.57], ["Zr", -4.58, -4.54, -0.08], ["Zr", -2.29, -2.24, -0.04], ["Zr", 0.0, -0.02, -0.02], ["Zr", -6.85, -9.03, 2.12], ["Mo", 6.73, -15.91, -4.5], ["Mo", 9.15, -13.59, -4.43], ["Mo", -2.14, -17.83, -6.62], ["Mo", 4.34, -13.49, -4.6], ["Mo", 6.74, -11.05, -4.37], ["Mo", 6.68, -13.56, -2.08], ["Mo", 0.13, -11.12, -6.81], ["Mo", 2.13, -9.11, -6.74], ["Mo", -2.37, -15.94, -4.57], ["Mo", 2.08, -13.6, -2.08], ["Mo", 2.11, -15.55, -0.11], ["Mo", 4.7, -13.38, -0.08], ["Mo", -4.6, -11.17, -6.79], ["Mo", -2.22, -11.34, -4.37], ["Mo", 2.35, -6.68, -4.5], ["Mo", 0.15, -13.58, -0.14], ["Mo", -2.32, -6.64, -4.33], ["Mo", -0.06, -13.41, 4.43], ["Mo", 2.14, -11.05, 4.61], ["Mo", -6.68, -9.02, -2.38], ["Mo", -0.07, -2.27, -2.33], ["Mo", -6.62, -11.4, -0.01], ["Mo", 2.12, -4.4, 2.17], ["Mo", -9.09, -9.09, 0.17], ["Mo", -6.73, -6.71, 0.14]]}, "run_times": ["relaxations with the learned potential PET-MAD, and not DFT, 4 runs (208 atoms): 28 to 54 s each on 4 vCPUs (AMD EPYC).", "PBEsol relaxation, in VASP, 6 runs (208 atoms): 1,912 to 10,942 s each on 32 vCPUs (AMD EPYC, Intel Xeon).", "r²SCAN single point with optical matrix elements, in VASP, 6 runs (208 atoms): 1,809 to 4,570 s each on 32 vCPUs (AMD EPYC, Intel Xeon).", "PBEsol single point with optical matrix elements, in VASP, 6 runs (208 atoms): 1,418 to 3,328 s each on 32 vCPUs (AMD EPYC, Intel Xeon).", "LDA single point with optical matrix elements, in VASP, 6 runs (208 atoms): 1,789 to 3,222 s each on 32 vCPUs (AMD EPYC, Intel Xeon)."]}